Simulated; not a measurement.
{"formula": "TlBa2Cu2CmO7", "space_group": "Pmm2", "property": "altermagnetism and spin splitting", "method": {"name": "r²SCAN+U (U = 3 eV on Cu)", "program": "dft", "known_error": "Its classing of a given order agreed with a second analysis for all 137 antiferromagnets in our tests, so it is as sure as the calculated order and structure."}, "notes": ["The values leave out spin–orbit coupling.", "The remaining notes are on the crystal's structure and ground state.", "Nearly all the compounds of Cm from which the hull is built are copies of like elements' compounds, so a missing competing phase is likelier than usual.", "The ground state's band edges weren't searched for again with spin–orbit coupling, so its gap with that may be too wide. The ground state's two gaps alone don't show whether spin–orbit coupling has inverted the bands.", "In our tests on ten oxides and oxychlorides of divalent Cu, the gap in r²SCAN with a U missed measured ones by 0.4 eV on average, and was from 1.0 too narrow to 0.4 too wide.", "With spin–orbit coupling a gap in r²SCAN+U is usually too narrow, unless the bands are inverted, so it needn't be nearer the real one than the gap without.", "r²SCAN+U can choose the wrong magnetic order, or give one to a crystal that really has none.", "Where Cu is beyond divalent, the gap and the moments can be false: r²SCAN with a U gave both to LaCuO₃, whose films are paramagnetic metals (Wang et al., arXiv:2504.07369, 2025)."], "structure": {"cell": {"a": 3.89, "b": 12.58, "c": 3.915}, "sites": [["Tl", "1a", 0, 0, 0], ["Ba", "2h", 0.5, 0.2061, 0.44], ["Cu", "2g", 0, 0.365, 0.9399], ["Cm", "1d", 0.5, 0.5, 0.4404], ["O", "1c", 0.5, 0, 0.3278], ["O", "2g", 0, 0.1658, 0.923], ["O", "2g", 0, 0.3799, 0.4399], ["O", "2h", 0.5, 0.3806, 0.9413]], "relaxed_in": "r²SCAN+U (U = 3 eV on Cu)", "starting_structure": "a guess, made by putting other elements into another crystal's structure, with its cell estimated from like compounds, by learned potentials and a fit to DFT's volumes"}, "values": {"is_altermagnet": false, "largest_spin_moment_within_a_sphere_μB": 6.49}, "ground_state": {"method": "r²SCAN+U", "program": "dft", "energy_above_hull_meV_per_atom": 0, "magnetic_order": "antiferromagnetic"}, "notes_on_the_results": {"notes": ["In the calculated order, spins are opposed in half of the Cm–Cu pairs at 3.24 Å and in all of the Cu–Cu pairs at 3.40 Å. The real crystal's pattern can be another.", "It isn't an altermagnet, since a translation takes one spin's atoms to the other's, which makes the two spins' bands the same at every k-point. None of the orders that were searched is one."]}}